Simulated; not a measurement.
{"formula": "CdZnTe2", "space_group": "Cm", "property": "relaxed structure and formation energy", "method": {"name": "r²SCAN+rVV10", "program": "dft", "known_error": "On compounds with a large volume per atom in our tests, it missed measured formation enthalpies by 0.06 eV per atom and volumes by 1.7% on average. Its competing phases and elements may have used any of our builds. Put on one zero, their energies agreed within 0.13 meV per atom in nine of ten, but about one magnetic run in fifty ended in another state."}, "notes": ["A learned potential took the relaxation's first steps, and DFT finished it. No distortion of lower symmetry was looked for, except any that an order of spins or orbitals brings, so the crystal may be unstable against one.", "The values with spin–orbit coupling rest on a further run, with no atom moved. All the others leave it out.", "The hull is built from a list of measured and predicted phases of these elements, in the same method. Most of those were relaxed by a learned potential and then loosely by DFT, which in a few left the potential's cell as it was.", "A label such as Cd1 counts that element's sites, in the structure's order.", "The formation energy is relative to hcp Cd, hcp Zn and trigonal Te.", "The gap in r²SCAN+rVV10 is typically 20 to 30% too narrow, by our tests.", "With spin–orbit coupling a gap in r²SCAN+rVV10 is usually too narrow, so it needn't be nearer the real one than the gap without."], "structure": {"cell": {"a": 14.74, "b": 4.433, "c": 7.747, "beta": 99.74}, "sites": [["Cd", "2a", 0, 0, 0], ["Cd", "2a", 0.2449, 0, 0.7371], ["Zn", "2a", 0.4938, 0, 0.4858], ["Zn", "2a", 0.7488, 0, 0.2468], ["Te", "2a", 0.1938, 0, 0.0712], ["Te", "2a", 0.4383, 0, 0.7911], ["Te", "2a", 0.6753, 0, 0.5347], ["Te", "2a", 0.9306, 0, 0.3174]], "relaxed_in": "r²SCAN+rVV10", "before_relaxation": {"source": "a calculated one from the Alexandria database", "space_group": "Cm", "cell": {"a": 14.969, "b": 4.506, "c": 7.859, "beta": 99.76}, "sites": [["Cd", "2a", 0, 0, 0], ["Cd", "2a", 0.2449, 0, 0.7383], ["Zn", "2a", 0.4944, 0, 0.4875], ["Zn", "2a", 0.7492, 0, 0.2478], ["Te", "2a", 0.1936, 0, 0.0722], ["Te", "2a", 0.4382, 0, 0.7924], ["Te", "2a", 0.6759, 0, 0.5364], ["Te", "2a", 0.9311, 0, 0.3181]]}}, "values": {"formation_energy_eV_per_atom": -0.517, "energy_above_hull_meV_per_atom": 8, "cohesive_energy_eV_per_atom": 2.52, "band_gap_eV": 1.4, "gap_is_direct": true, "least_direct_gap_eV": 1.4, "density_g_per_cm3": 5.76, "volume_Å3_per_atom": 31.18, "magnetic_order": "none", "formation_energy_with_spin_orbit_eV_per_atom": -0.509, "band_gap_with_spin_orbit_eV": 1.15, "least_direct_gap_with_spin_orbit_eV": 1.15, "dimensions_of_bonding": 3, "is_polar": true, "nearest_neighbours_Å": {"Zn–Te": 2.63, "Cd–Te": 2.8}, "neighbours": {"Cd1 and Cd2": "4 Te at 2.80 to 2.82 Å [CdTe₄ tetrahedron, angles 104 to 113°]", "Zn1 and Zn2": "4 Te at 2.63 to 2.66 Å [ZnTe₄ tetrahedron]", "Te1 and Te3": "2 Zn at 2.64 to 2.65 Å and 2 Cd at 2.81 to 2.82 Å", "Te2": "1 Zn at 2.63 Å and 3 Cd (2 at 2.80 and 1 at 2.81 Å)", "Te4": "3 Zn (1 at 2.64 and 2 at 2.66 Å) and 1 Cd at 2.82 Å"}, "lowest_mixture_of_other_formulas": [{"formula": "CdTe", "space_group": "F-43m", "share_of_atoms": 0.5, "formation_energy_eV_per_atom": -0.517, "structure_is_from": "the Materials Project"}, {"formula": "ZnTe", "space_group": "F-43m", "share_of_atoms": 0.5, "formation_energy_eV_per_atom": -0.534, "structure_is_from": "the Materials Project"}], "energy_above_that_mixture_meV_per_atom": 8}, "notes_on_the_results": {"notes": ["Through its 4 Te, each Cd shares corners with 5 Cd (Cd–Te–Cd 104 to 108°) and 7 Zn. Through its 4 Te, each Zn shares corners with 7 Cd and 5 Zn (Zn–Te–Zn 111 to 115°).", "Another structure of this formula, one from the Materials Project in space group I-42d, lies 4 meV per atom below the crystal, which counts as a tie, and has nearly the same volume.", "No moments survive from a start with parallel spins.", "The band gap is direct, at Γ."]}, "run_times": {"relaxation_and_ground_state": ["The learned potential PET-MAD, first guess at the structure, which DFT may not use (8 atoms): 15 s on 4 vCPUs (AMD EPYC).", "r²SCAN+rVV10 single point, 3 runs (8 atoms): from 8 s (24 k-points) to 22 s (160 k-points) on 4 vCPUs (AMD EPYC), summing to 41 s.", "r²SCAN+rVV10 relaxation (8 atoms, 36 k-points, 4 steps): 13 s on 4 vCPUs (AMD EPYC).", "r²SCAN+rVV10 single point with band energies (8 atoms, 36 k-points, bands at 100 k-points): 7 s on 16 vCPUs (AMD EPYC).", "r²SCAN+rVV10 single point with band energies (8 atoms, 36 k-points, bands at 11 k-points): 12 s on 4 vCPUs (AMD EPYC).", "r²SCAN+rVV10+SOC single point with band energies, 2 runs (8 atoms, 24 k-points): 8 s (bands at 10 k-points) and 8 s (with a search for the band edges over many further k-points) on 16 vCPUs (AMD EPYC).", "Together these used 12 vCPU-minutes."]}}